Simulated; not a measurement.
{"film": "amorphous Ga–Zn oxide (Ga:Zn = 2:1)", "defect": "an oxygen vacancy", "series": "Oxygen vacancies in amorphous Ga–Zn oxide (Ga:Zn = 2:1), from site to site", "method": "Plane-wave PAW DFT in our DFT code, at the one k-point (¼, ¼, ¼) and at the film's own fixed lattice. r²SCAN found the structures, with the middle of a smooth cutoff at 330 eV in the searches and then at 540 eV. HSE06, DD-PBE0 and HISS are single points at those structures, at 510 eV. DD-PBE0 has 1/ε∞ = 0.313 of exact exchange, by the film's calculated ε∞, and HISS is a double range-separated hybrid. An even number of electrons was relaxed without spin, and then tested for a lower magnetic state in r²SCAN, but in the hybrids only at saddles with a narrow gap. \"HSE06, relaxed\" is no single point, but has each structure converged again in HSE06. At each charge DFT relaxed starting structures about the site, and for a full shell that stayed there a learned potential proposed more. The lowest form at the site was taken, which needn't be the lowest in the cell. Where hops were searched, it then settled, step by step, into any lower minimum that it reaches with its electrons kept, either over less than 0.2 eV or, if that minimum is no hop away, by a way no higher than its lowest hop. Values are for the settled form unless they say otherwise. A vacancy lies at that O site of the perfect film which is left over when all O are matched to those by the least movement, so it can move while trapped electrons stay on some of the same metals. An ionised one often settles at another site, and its main level then includes that move. Annealing, which wasn't done, would let an ionised one find lower sites and the glass close up further about it, and so raise its levels. A formation energy has the Fermi level at the conduction edge, counts O from ½O₂ and H from ½H₂ at rest, and has Kumagai and Oba's correction for a charge's images. A level (q/q′) is the Fermi level at which those charges tie. Levels are counted from the same method's conduction edge in the perfect cell, with its atoms at rest, so a negative one is in the gap and a positive one in the band. That edge is at Γ, from a 2×2×2 mesh. Electrons that spread over more than a quarter of the atoms are the band's, and give no value. Atoms' shares and charges, lengths and harmonic wavenumbers are r²SCAN's. A free energy adds the ideal gas and three modes for each atom that comes or goes, and no other change in the film's vibrations or edges. To see whether the glass itself had relaxed, each full shell's form was undone, with any missing O put back in the best of up to 25 holes. A form one hop away wasn't, and may include such a gain. It's the end of one of the lowest few hops, and others may end lower. In, Ga and Zn count as bonded to O within 2.65, 2.35 and 2.5 Å, and to H within 2.45, 2.2 and 2.25. A bond to O is broken or made if it passes that by 0.15 Å on both sides. Coordinates are in Å from the O, the vacant site, the H or the middle of two H.", "film's_making": "The film is modelled by 8 cubic, periodic and stoichiometric cells of 168 atoms, with no surface and no hydrogen of their own. A learned potential cooled each from a melt, at 10 K/ps from 1,900 to 700 K, at no pressure. r²SCAN relaxed the cells to zero pressure, though a cube keeps a shear stress of about 1 GPa, and aged them: it put a vacancy (neutral, and +2) or a proton at each O, or a hydride beside each metal atom, relaxed, undid that and relaxed again, and kept any form that was over 0.04 eV lower with no O–O or metal–metal bond. A wider search can still find lower ones. A sputtered or ALD film isn't made so, and its structure may differ.", "known_errors": "At 34 sites r²SCAN's search was repeated with twice the effort and another seed. Of their 60 forms, 49 kept their energy within 0.05 eV. Seven came out lower, by up to 0.4 eV (about 30% of r²SCAN's gap), and four higher, by up to 0.75. Forms in five compositions were relaxed again in cells eight times as large, in r²SCAN at the lower cutoff and with no new search. Some bare vacancies then gave their electrons to the band, and fell by 0.4 to 1.5 eV (30% of r²SCAN's gap or more), so the small cell can hold forms that a film wouldn't. They were all three neutral ones whose filled level lay within 0.3 eV of the conduction edge, three of 13 from there to 0.7, and seven of nine at +1 within 0.6, but none of 13 deeper forms. With electrons kept at the defect, 39 levels moved by 0.05 eV (root mean square; 4% of that gap), and 81 formation energies by 0.06, but 20 others, in which more than five atoms move over 0.5 Å, by 0.18 (15%). At the same structures, 16 r²SCAN levels differed in VASP by 0.04 eV, and 40 formation energies by 0.07 (root mean squares; 3 and 5% of the gap). From each method's conduction edge, 29 levels lay on average 0.57 eV higher in r²SCAN than in the RPA with G₀W₀'s edge, and 0.40 higher in HSE06 (19 and 14% of G₀W₀'s gap). DD-PBE0's and HISS's differed from the RPA's by 2 and 5% of it (root mean squares), though their gaps are 17% wider. Where the ionised vacancy barely stays at its site, how far it settles depends on the search. ", "lab_check": "We found no measured thermodynamic level or formation energy of this defect in an amorphous film, so those and their trends with composition are unchecked. In crystalline ZnO, each method makes the vacancy deep, with no stable +1 charge, as is observed. Its filled level's depth there was 32% (1.0 eV) less than its absorption peak's energy in HSE06, which misses our bar of 0.8 eV, and 9 to 11% less in DD-PBE0 and HISS. With no bar set, 53 neutral vacancies' filled levels in amorphous InGaZnO₄ were compared with the mean optical depths of states in two sorts of transistor, which were put down to vacancies only by comparison with DFT. On average HSE06's were 17 and 31% too shallow, DD-PBE0's 36 and 13% too deep, and HISS's within 15%. HSE06's gap of amorphous InGaZnO₄ is 21% under measured ones, and DD-PBE0's and HISS's are 8 to 9% over.", "cell": {"atoms": "Ga48 Zn24 O96", "side_Å": 12.94, "film's_density_g/cm³": 5.08}, "site": "cell 8, site 77 (Ga2Zn), an O that was chosen at random, apart from its cell's others", "that_O_in_the_perfect_film": {"its_metals_(and_how_many_O_each_has)": "Ga at 1.86 Å (4 O), Ga at 1.87 Å (4 O), Zn at 2.09 Å (4 O)", "Bader_charge_e": -1.31, "electron's_potential_energy_over_the_mean_at_O_eV": 0.04, "atoms_within_3.5_Å_xyz": "O 0.00 0.00 0.00; Ga -1.06 -0.49 1.44; Ga -0.72 0.50 -1.65; Zn 1.88 0.27 -0.87; O 0.87 1.41 -2.20; O -2.74 0.14 0.84; O -1.10 -1.06 -2.51; O -0.71 -2.31 1.82; Zn 1.18 -2.31 1.91; O 3.11 0.71 0.47; O -2.09 1.68 -1.94; O -1.04 0.25 3.15; O -1.41 3.03 0.57; O 1.47 -0.73 2.98"}, "cell's_gap_eV": {"r²SCAN": 2.05, "HSE06": 3.3, "DD-PBE0": 4.65, "HISS": 4.25, "HSE06, relaxed": 3.33}, "calculated_static_permittivity_in_the_correction": 10.4, "charges": [{"charge": "+2", "starting_structures": "28, of which 2 went to another place or bonding", "film's_change": {"furthest_move": "Ga by 1.35 Å", "move_over_0.5_Å": "2 Ga, 3 O and 1 Zn", "bonds_broken": "1 Ga–O and 1 Zn–O", "bonds_made": "2 Ga–O and 1 Zn–O"}, "atoms_within_3.5_Å_xyz": "Zn 2.25 0.44 -1.26; O -0.83 -1.15 -2.58; O 1.06 1.50 -2.35; Zn 1.12 -2.04 1.91; O -0.71 -2.32 1.85; Ga -0.46 0.58 -2.96; O -2.88 -0.02 1.06; O 3.02 0.81 0.40; Ga -1.95 -0.97 2.34; O -1.37 2.83 0.57; O 1.45 -0.56 3.08; O -1.88 1.63 -2.42", "formation_energy_eV": {"r²SCAN": 5.31, "HSE06": 5.75, "DD-PBE0": 6.93, "HISS": 6.82, "HSE06, relaxed": 5.78}, "of_which_the_images'_correction_in_r²SCAN_eV": 0.49, "a_lower_form_one_hop_away": {"hop": "the vacancy moves", "barrier_in_r²SCAN_eV": 0.65, "formation_energy_eV": {"r²SCAN": 4.85, "HSE06": 5.31, "DD-PBE0": 6.58, "HISS": 6.62, "HSE06, relaxed": 5.34}}}, {"charge": "+1", "starting_structures": "4, of which 1 gave electrons to the conduction band", "trapped_electrons": {"of_the_highest_filled_level": "Ga with 3 O has 40% (and gains 0.55 e), Zn with 3 O has 7% (and gains 0.08 e)", "closest_of_those_metals": "Ga–Zn at 2.84 Å, against 2.72 in the perfect film"}, "film's_change": {"furthest_move": "Ga by 1.32 Å", "move_over_0.5_Å": "1 Ga, 1 O and 1 Zn", "bonds_broken": "1 Ga–O", "bonds_made": "1 Ga–O and 1 Zn–O"}, "trapped_electrons'_Kohn–Sham_level_eV": {"r²SCAN": -1.13, "HSE06": -1.75, "DD-PBE0": -2.92, "HISS": -2.33, "HSE06, relaxed": -1.75}, "formation_energy_eV": {"r²SCAN": 5.09, "HSE06": 5.26, "DD-PBE0": 5.9, "HISS": 5.96, "HSE06, relaxed": 5.27}, "of_which_the_images'_correction_in_r²SCAN_eV": 0.11}, {"charge": "0", "starting_structures": "28, of which 4 gave electrons to the conduction band", "trapped_electrons": {"of_the_highest_filled_level": "Ga with 3 O has 19% (and gains 0.63 e), Ga with 3 O has 19% (and gains 0.60 e)", "closest_of_those_metals": "Ga–Ga at 2.72 Å, against 3.26 in the perfect film"}, "film's_change": {"furthest_move": "Zn by 0.77 Å", "move_over_0.5_Å": "2 Zn", "bonds_broken": "1 Zn–O", "bonds_made": "1 Zn–O"}, "atoms_within_3.5_Å_xyz": "Ga -0.68 0.42 -1.28; Ga -1.07 -0.42 1.27; Zn 2.23 0.38 -1.23; O 0.88 1.39 -2.12; O -1.00 -1.06 -2.37; O -0.71 -2.26 1.76; O -2.89 0.11 1.00; Zn 1.16 -2.28 1.84; O -0.92 0.30 3.01; O -2.02 1.60 -1.86; O 3.13 0.75 0.37; O -1.46 3.03 0.62; O 1.58 -0.76 2.97", "trapped_electrons'_Kohn–Sham_level_eV": {"r²SCAN": -1.95, "HSE06": -2.75, "DD-PBE0": -3.95, "HISS": -3.41, "HSE06, relaxed": -2.74}, "formation_energy_eV": {"r²SCAN": 4.24, "HSE06": 4.12, "DD-PBE0": 4.26, "HISS": 4.56, "HSE06, relaxed": 4.12}, "a_lower_form_one_hop_away": {"hop": "the vacancy moves", "barrier_in_r²SCAN_eV": 1.86, "formation_energy_eV": {"r²SCAN": 4.18, "HSE06": 4.07, "DD-PBE0": 4.22, "HISS": 4.54, "HSE06, relaxed": 4.06}}}], "level_(+2/0)_from_the_conduction_edge_eV": {"r²SCAN": -0.53, "HSE06": -0.82, "DD-PBE0": -1.33, "HISS": -1.13, "HSE06, relaxed": -0.83}, "that_level_with_the_lower_forms_one_hop_away_eV": {"r²SCAN": -0.34, "HSE06": -0.62, "DD-PBE0": -1.18, "HISS": -1.04, "HSE06, relaxed": -0.64}, "stable_charge_at_the_conduction_edge,_before_any_hop": {"r²SCAN": "0", "HSE06": "0", "DD-PBE0": "0", "HISS": "0", "HSE06, relaxed": "0"}, "those_methods_agree_on_it": true, "levels_with_every_charge_at_the_chosen_site_eV": {"(+2/+1)": {"r²SCAN": -0.22, "HSE06": -0.49, "DD-PBE0": -1.03, "HISS": -0.86, "HSE06, relaxed": -0.5}, "(+1/0)": {"r²SCAN": -0.85, "HSE06": -1.14, "DD-PBE0": -1.64, "HISS": -1.4, "HSE06, relaxed": -1.16}}, "correlation_energy_U_there,_the_second_electron's_level_less_the_first's_eV": {"r²SCAN": -0.63, "HSE06": -0.65, "DD-PBE0": -0.61, "HISS": -0.54, "HSE06, relaxed": -0.65}, "note_on_the_runs": "A run of rough relaxations has up to four, with the time of all and the steps of the longest.", "run_times": ["rough r²SCAN relaxations of a search, in our DFT code, 28 runs (167 to 168 atoms): 76 to 1,167 s each on 4 vCPUs (AMD EPYC, Intel Xeon).", "relaxations with a learned potential, and not DFT, 2 runs (167 atoms): 5 to 6 s each on one shared H100.", "r²SCAN relaxation and single point, in our DFT code, 6 runs (167 to 168 atoms): 157 to 588 s each on 8 vCPUs (AMD EPYC, Intel Xeon).", "single points in HSE06, DD-PBE0, HISS, with the search for lower states, in our DFT code, 3 runs (167 atoms): 699 to 7,731 s each on 16 vCPUs (AMD EPYC, Intel Xeon).", "HSE06 relaxation and single point, in our DFT code, 3 runs (167 atoms): 416 to 3,840 s each on 16 vCPUs (AMD EPYC, Intel Xeon).", "the molecule O₂ in each method, in our DFT code (2 atoms): 43 s on one H200.", "r²SCAN force constants by finite differences, in our DFT code (168 atoms): 203 s on 8 vCPUs (AMD EPYC).", "single points in HSE06, DD-PBE0, HISS, with the search for lower states, in our DFT code (168 atoms): 42 s on one H100.", "HSE06 relaxation and single point, in our DFT code (168 atoms): 20 s on one H100.", "single points in r²SCAN, HSE06, DD-PBE0, HISS, with the search for lower states, in our DFT code (168 atoms): 124 s on one H100.", "single points in HSE06, with the search for lower states, in our DFT code (168 atoms): 38 s on one H100."]}